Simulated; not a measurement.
{"formula": "Ba2InTeS5", "space_group": "Cmc2_1", "property": "orbital make-up of the electronic states", "method": {"name": "r²SCAN+rVV10, with Löwdin's projections of the states", "program": "our DFT code", "known_error": "In our tests on 61 crystals, our DFT code and VASP agreed within 0.05 eV on a centre and 1 point on a share nine times in ten, but another choice of orbitals often changes a share by 10 to 60% of itself, and typically moves a centre by 0.1 eV, or by 0.3 for an early metal's d and 0.7 for a metal's p."}, "notes": ["Our DFT code projects the states on free atoms' orbitals, made orthogonal by Löwdin's method, and our own script averages over energy, so counts and shares are approximate.", "A shell's centre is the mean energy of the middle 80% of its filled states, over all its element's atoms, and its marks are the means around their 10% and 90% points. Its count includes its share of the bonds, so a formally empty shell has one too.", "Energies are from the Fermi level, and states are counted down to −17 eV. A shell may have gaps between its marks, so its centre is a mean and needn't be a level. Weight in a distant band can pull a mark far out, and the centre too.", "Densities of states are of both spins, and are converged to about 5%, except beside narrow peaks and in dips. Those at the Fermi level are averaged over about 0.1 eV, so beside a steep edge they take in its tail.", "The rest of the states lies in shells that aren't named, such as most elements' outer s, or in no orbital, as between the atoms. Most metals' empty p shells aren't projected on, so their neighbours' counts and shares take in part of that weight.", "The empty d shell of Ba is projected on for the shares, and not for the counts.", "The d shell of Ba is wide enough to take in part of the neighbours' states, so its weight at the Fermi level can be too high.", "These states are calculated without spin–orbit coupling, which would split Ba 5p, In 5p and Te 5p."], "structure": {"cell": {"a": 4.367, "b": 17.9, "c": 12.502}, "sites": [["Ba", "4a", 0, 0.106, 0], ["Ba", "4a", 0, 0.1362, 0.3829], ["In", "4a", 0, 0.4364, 0.2496], ["Te", "4a", 0, 0.2218, 0.6574], ["S", "4a", 0, 0.0482, 0.6453], ["S", "4a", 0, 0.2826, 0.0519], ["S", "4a", 0, 0.3149, 0.3454], ["S", "4a", 0, 0.3555, 0.6881], ["S", "4a", 0, 0.4869, 0.9121]], "relaxed_in": "r²SCAN+rVV10", "starting_structure": "a calculated one from the Alexandria database"}, "values": {"filled_shells": {"Ba 5p": {"electrons_per_atom": 6.0, "centre_eV": -13.12, "lower_mark_eV": -13.9, "upper_mark_eV": -12.1}, "In 5s": {"electrons_per_atom": 1.0, "centre_eV": -7.13, "lower_mark_eV": -13.5, "upper_mark_eV": -4.9}, "In 5p": {"electrons_per_atom": 1.6, "centre_eV": null, "lower_mark_eV": null, "upper_mark_eV": -2.6}, "Te 5s": {"electrons_per_atom": 1.9, "centre_eV": -11.89, "lower_mark_eV": -15.5, "upper_mark_eV": -4.1}, "Te 5p": {"electrons_per_atom": 3.3, "centre_eV": null, "lower_mark_eV": null, "upper_mark_eV": -0.9}, "S 3p": {"electrons_per_atom": 4.9, "centre_eV": -2.97, "lower_mark_eV": -5.7, "upper_mark_eV": -1.7}}, "states_at_the_fermi_level_per_eV_per_atom": 0.068, "mean_states_per_eV_per_atom_in_ranges_from_the_fermi_level": {"−1.5 to 0 eV": 0.1, "−0.3 to 0 eV": 0.079, "0 to 0.3 eV": 0.054, "0 to 1.5 eV": 0.12}, "shares_at_the_fermi_level_percent": {"Te 5p": 47, "S 3p": 33, "Ba 5d": 7, "In 5p": 1, "the rest": 11}, "states_at_the_fermi_level_per_eV_per_atom_of_its_element": {"Ba 5d": 0.021, "In 5s": 0.001, "In 5p": 0.004, "Te 5s": 0.003, "Te 5p": 0.29, "S 3p": 0.041}}, "ground_state": {"method": "r²SCAN+rVV10", "program": "our DFT code", "energy_above_hull_meV_per_atom": 62, "magnetic_order": "none"}, "notes_on_the_results": {"notes": ["Part of In 5p lies far down, among the s bands, which pull its lower mark down to −13.7 eV, and can pull its centre too, which comes out at −6.79 eV, so neither is given as a value.", "Part of Te 5p lies far down, among the s bands, which pull its lower mark down to −11.0 eV, and can pull its centre too, which comes out at −4.95 eV, so neither is given as a value.", "Within 1.5 eV of the Fermi level the density of states, per eV and atom and averaged over about 0.1 eV, is highest (0.53) at the upper end of that range. Unaveraged, it is under 0.002, as in a gap or a very light band, from about −1.33 to −0.78 eV."]}, "run_times": {"this_property": ["Our DFT code, r²SCAN+rVV10 single point with density of states, 2 runs (18 atoms, 243 k-points, 1,536-point k-mesh for the density of states): 3.1 to 3.3 min each on 16 vCPUs (AMD EPYC).", "Of these, the runs added for the analysis of the shells (methods run: r²SCAN+rVV10) used 53 vCPU-minutes.", "Of these, the runs added for the analysis of the Fermi level (methods run: r²SCAN+rVV10) used 49 vCPU-minutes.", "A calculation may also rest on runs that weren't added for it."]}}